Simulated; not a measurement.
{"material": "amorphous Si₄O₅N₂", "defect": "H in place of N", "method": "These results are calculated by density functional theory, in the hybrid HSE06 unless a key names another functional. The film is modelled by 6 periodic cells, with no surface, which were chosen from 32 for a low energy, a wide gap and few dangling bonds. First learned NEP potentials quenched them from the melt at about 4 K/ps and a chosen density, with springs against gas molecules, and the learned PET-MAD-S 1.6 annealed those. r²SCAN then aged each by keeping whichever of over 100 local disturbances lowered it, and r²SCAN+rVV10 relaxed it to zero stress. Plain r²SCAN then relaxed its atoms once more. Each site is a random N atom of a cell. The film only relaxes about the defect, and isn't melted or annealed with it, so an impurity that was there during growth may be bonded otherwise. Our plane-wave PAW DFT code relaxed each charge at fixed volume and spin, first in r²SCAN (500 eV) from distorted starts and from the neighbouring charges' structures, and then in HSE06 (450 eV) from the best of those, at the k-point (¼, ¼, ¼), with Γ too for the band edges. Spin–orbit coupling and zero-point motion are left out. Charged cells have Kumagai and Oba's correction, and vertical levels that of Gake et al., both in our own code, with the film's dielectric constants from perturbation theory in r²SCAN, at Γ in one to three of its cells. A carrier that is trapped away from the defect gets a point charge of its own, even in a neutral cell. Where such a neutral has one pair and no spin, the defect's point charge is shifted by the dipole of the ions' moves. With a distant carrier the correction is rough, and can be off by more than the error stated below.", "known_error": "In our tests, mostly on vacancies, H and main-group guests in oxides and nitrides, a site's thermodynamic level in HSE06 moved by 0.05 eV in VASP at the same structures (root mean square), by 0.2 in a cell four times as large, and by 0.2 with 60% more starts, which moved a mean of six sites by 0.1. Most hardly moved, and a few by 1 eV or more. Those starts moved HSE06's vertical levels by 0.4 eV, and formation energies in both HSE06 and r²SCAN by 0.2, apart from two sites in Si₃N₄. Where we compared them, HSE06's gaps of such cells lay from about 1.5 eV under measured ones (SiO₂ and AlN) to about 1 over (Nb₂O₅), so whether a level near an edge is in a real film's gap isn't settled.", "check_against_measurements": "We found no measured level of an identified defect in an amorphous nitride. In HSE06, eleven vertical levels in amorphous oxides were 0.9 eV from measured absorption, photoemission and detrapping energies (root mean square), which misses our bar of 0.6, though an absorption also has the attraction that these leave out. The error in a change was 1.2 eV, against 2.1 for predicting none. HSE06's thermodynamic levels in two silicate glasses failed against redox potentials in melts: under 80% of pairs were in order, and changes were worse than predicting none. A melt compensates each charge and these cells don't, and the errors follow the defect's charge, by about 1 eV for each unit.", "warnings": ["Some of these results are doubtful; see the notes after them."], "definitions": "A level is the Fermi level at which two relaxed charges are equal in energy, whatever barrier lies between them. A vertical level keeps the atoms of its first charge, and has no attraction between electron and hole. Each method's edges are its own highest filled and lowest empty levels of the same cell with nothing added. They can be tail states, and they and the film's own traps can lie on the miscoordinated atoms that a fast quench leaves. U is the level at which a charge gains an electron less that at which it loses one. It is given only at sites where every carrier is on or beside the defect, so its mean needn't be the difference of the mean levels. A carrier counts as spread if under about half of it lies in a sphere of 15 atoms' volume. So small a cell can't hold a shallow, hydrogen-like state. A state with no unpaired electron is spin-restricted. Each method has its own state of each charge, which is the lowest that it found before any correction, except that one with a spread carrier has to be 0.7 eV lower to count, and one with a carrier trapped elsewhere 0.5 eV. Charges that weren't tried can be lower, as the film itself can trap further carriers. A bond is any contact within 0.45 Å of the covalent radii's sum that no third atom bridges at over 80°. But two cations, or two anions, that have two N or O neighbours in common count as bonded only if they share a filled orbital near the gap. Formation energies have the Fermi level at the method's own valence edge, and exchange atoms with H₂ molecules and N₂ molecules. They leave out what the glass itself gained, where undoing the defect shows a gain. An atom's spin or share is that in its Voronoi cell. Where a state lists contacts between the film's cations, two that have an N or O neighbour in common appear only if they share a filled orbital near the gap. A real bond can be missing from that list.", "charges_tried": ["+2", "+1", "0", "−1"], "site": "1 of 6", "place_angstrom": [1.36, 7.11, 5.52], "bonds_of_the_N_that_was_there_in_r2scan": "Si at 1.71, Si at 1.72, Si at 1.78 Å", "the_host_cells_atoms_by_number_of_bonds_in_r2scan": {"N": {"3": 20}, "O": {"2": 50}, "Si": {"4": 40}}, "structure_before_relaxing_made_from_the_r2scan_host": {"lattice_angstrom": [[11.574, -0.04, 0.203], [-0.044, 11.236, -0.075], [0.204, -0.074, 11.599]], "positions_angstrom": {"N1": [2.67, 6.9, 1.96], "N2": [1.54, 3.91, 9.04], "N3": [3.67, 4.65, 10.01], "N4": [10.98, 0.37, 2.3], "N5": [0.62, 5.3, 3.11], "N6": [0.27, 7.25, 7.81], "N7": [1.15, 5.14, 0.28], "N8": [6.5, 8.74, 4.16], "N9": [10.29, 5.96, 1.54], "N10": [2.75, 3.07, 4.61], "N11": [1.92, 1.65, 2.44], "N12": [7.87, 10.14, 11.27], "N13": [1.7, 2.28, 6.72], "N14": [8.42, 1.54, 7.54], "N15": [3.26, 4.47, 2.18], "N16": [1.49, 9.8, 2.0], "N17": [11.43, 2.34, 4.51], "N18": [8.1, 7.32, 2.9], "N19": [2.43, 0.16, 0.03], "O20": [5.03, 6.6, 9.18], "O21": [5.14, 10.23, 11.0], "O22": [9.09, 9.21, 4.62], "O23": [10.49, 8.68, 2.41], "O24": [7.11, 7.86, 7.9], "O25": [2.79, 9.64, 9.6], "O26": [0.71, 4.52, 5.67], "O27": [4.56, 1.7, 6.12], "O28": [4.95, 10.43, 5.58], "O29": [8.1, 6.98, 5.73], "O30": [11.71, 1.29, 11.48], "O31": [6.52, 8.1, 10.41], "O32": [8.93, 1.25, 0.52], "O33": [4.67, 2.24, 2.72], "O34": [6.33, 2.94, 8.44], "O35": [5.36, 6.6, 2.75], "O36": [9.65, 4.29, 3.81], "O37": [0.66, 7.75, 0.39], "O38": [8.67, 1.97, 4.79], "O39": [6.57, 4.82, 10.17], "O40": [9.39, 6.57, 8.12], "O41": [7.19, 5.27, 7.56], "O42": [3.96, 11.08, 2.03], "O43": [6.07, 8.76, 1.37], "O44": [10.72, 8.95, 6.55], "O45": [6.19, 0.11, 3.42], "O46": [8.95, 7.99, 0.44], "O47": [11.11, 3.14, 2.02], "O48": [4.96, 9.07, 8.33], "O49": [9.83, 3.55, 6.44], "O50": [6.29, 0.99, 0.99], "O51": [2.81, 6.11, 7.8], "O52": [3.79, 3.86, 7.25], "O53": [8.78, 3.76, 8.95], "O54": [-0.03, 10.13, 4.14], "O55": [10.63, 6.48, 5.3], "O56": [3.46, 11.07, 7.55], "O57": [9.87, 8.58, 9.67], "O58": [10.29, 10.28, -0.01], "O59": [2.61, 8.63, 7.2], "O60": [1.62, 1.22, 9.22], "O61": [2.36, 2.65, 11.34], "O62": [7.38, 11.01, 5.55], "O63": [10.97, 2.32, 8.45], "O64": [6.02, 0.39, 7.92], "O65": [7.38, 1.24, 10.1], "O66": [10.99, 6.29, 10.4], "O67": [3.18, 8.76, 0.27], "O68": [9.99, 0.11, 6.04], "O69": [4.81, 6.0, 0.34], "Si70": [4.82, 0.29, 6.83], "Si71": [9.46, 7.47, 1.89], "Si72": [10.55, 7.19, 9.12], "Si73": [10.32, 9.93, 5.36], "Si74": [7.99, 6.66, 7.31], "Si75": [7.72, 0.6, 11.55], "Si76": [11.48, 6.28, 0.26], "Si77": [3.31, 2.71, 6.21], "Si78": [10.71, 4.64, 2.61], "Si79": [1.83, 5.39, 1.9], "Si80": [1.97, 8.3, 1.23], "Si81": [9.33, 9.21, 11.08], "Si82": [0.55, 5.83, 4.74], "Si83": [7.03, 1.47, 8.54], "Si84": [4.16, 6.0, 1.83], "Si85": [5.09, 5.49, 10.39], "Si86": [9.56, 2.81, 7.87], "Si87": [7.22, 4.23, 8.8], "Si88": [0.19, 1.89, 2.67], "Si89": [10.39, 0.54, 0.69], "Si90": [3.44, 9.58, 8.15], "Si91": [3.52, 10.02, 10.98], "Si92": [2.18, 4.1, 10.68], "Si93": [6.43, 7.84, 2.67], "Si94": [6.4, 9.29, 11.47], "Si95": [2.42, 0.09, 1.76], "Si96": [11.45, 9.98, 2.73], "Si97": [1.88, 7.21, 7.16], "Si98": [5.89, 7.92, 8.93], "Si99": [1.03, 2.44, 8.3], "Si100": [5.31, 0.81, 2.28], "Si101": [11.34, 7.48, 6.39], "Si102": [2.99, 4.64, 8.42], "Si103": [8.55, 0.85, 5.99], "Si104": [1.13, 3.0, 5.26], "Si105": [1.7, 1.26, 10.84], "Si106": [8.04, 8.01, 4.49], "Si107": [6.23, 10.35, 4.61], "Si108": [3.19, 2.88, 2.95], "Si109": [9.87, 3.07, 4.88], "H110": [1.36, 7.11, 5.52]}}, "gap_in_hse06_ev": 5.95, "gap_in_r2scan_ev": 4.99, "levels": [{"charges": "+2/+1", "above_valence_edge_in_hse06_ev": 3.08, "below_conduction_edge_in_hse06_ev": 2.87, "above_valence_edge_in_r2scan_ev": 2.37, "notes_on_hse06": ["Here a carrier lies mainly on the film's atoms beyond the defect's first neighbours at charge +1, in a trap that the film has anyway or that the defect made."]}, {"charges": "+1/0", "above_valence_edge_in_hse06_ev": 2.07, "below_conduction_edge_in_hse06_ev": 3.87, "above_valence_edge_in_r2scan_ev": 1.5, "notes_on_hse06": ["Here a carrier lies mainly on the film's atoms beyond the defect's first neighbours at charge +1 and 0, in a trap that the film has anyway or that the defect made."]}, {"charges": "0/−1", "above_valence_edge_in_hse06_ev": 4.92, "below_conduction_edge_in_hse06_ev": 1.03, "above_valence_edge_in_r2scan_ev": 4.15, "notes_on_hse06": ["Here a carrier lies mainly on the film's atoms beyond the defect's first neighbours at charge 0 and −1, in a trap that the film has anyway or that the defect made."]}, {"charges": "+2/0", "above_valence_edge_in_hse06_ev": 2.58, "below_conduction_edge_in_hse06_ev": 3.37, "above_valence_edge_in_r2scan_ev": 1.93, "notes_on_hse06": ["Here a carrier lies mainly on the film's atoms beyond the defect's first neighbours at charge 0, in a trap that the film has anyway or that the defect made."]}], "states_in_hse06": [{"charge": "+2", "unpaired_electrons": 0, "lowest_of_the_charges_tried_at_fermi_levels": "below 2.58 eV", "formation_energy_in_hse06_ev": -3.82, "formation_energy_in_r2scan_ev": -2.39, "correction_included_in_hse06_ev": 1.16, "bonds_of_the_added_H": "Si at 1.46 Å", "unpaired_electrons_tried_in_either_method": [0], "starts": {"HSE06": 1, "r²SCAN": 11}, "largest_force_ev_per_angstrom": 0.015, "relaxed_positions_of_atoms_that_moved_over_0.15_angstrom": {"N2": [1.17, 4.14, 8.94], "N5": [0.76, 5.3, 3.22], "N6": [0.14, 6.83, 7.9], "N9": [10.38, 6.02, 1.69], "N10": [2.83, 3.2, 4.65], "N12": [7.8, 9.99, 11.16], "N13": [1.84, 2.49, 6.81], "N17": [11.53, 2.5, 4.62], "O20": [4.97, 6.23, 8.88], "O22": [9.23, 8.95, 4.97], "O24": [6.89, 7.73, 7.72], "O26": [0.93, 4.81, 6.0], "O29": [8.12, 6.77, 5.71], "O31": [6.12, 7.98, 10.22], "O32": [8.86, 1.12, 0.57], "O36": [9.74, 4.44, 3.99], "O38": [8.82, 2.0, 4.82], "O40": [9.13, 6.5, 8.3], "O41": [7.13, 5.12, 7.57], "O43": [6.08, 8.62, 1.26], "O44": [11.04, 9.09, 6.86], "O47": [11.13, 3.23, 2.15], "O48": [4.51, 8.66, 8.03], "O51": [2.58, 6.06, 7.69], "O52": [4.11, 4.1, 7.13], "O55": [12.32, 7.26, 5.49], "O56": [3.38, 10.96, 7.39], "O59": [2.01, 8.73, 7.14], "O61": [2.21, 2.78, 11.2], "O63": [10.97, 2.19, 8.36], "O65": [7.43, 1.09, 10.05], "O66": [10.85, 6.21, 10.5], "Si72": [10.37, 7.05, 9.19], "Si73": [10.44, 9.83, 5.56], "Si74": [7.89, 6.52, 7.28], "Si77": [3.47, 2.87, 6.25], "Si78": [10.79, 4.73, 2.77], "Si82": [1.36, 5.94, 4.69], "Si85": [5.08, 5.32, 10.47], "Si90": [3.11, 9.5, 8.0], "Si92": [2.04, 4.22, 10.53], "Si94": [6.3, 9.17, 11.34], "Si97": [1.08, 5.42, 7.76], "Si98": [5.65, 7.79, 8.69], "Si101": [12.2, 7.99, 6.95], "Si102": [3.76, 5.15, 8.28], "Si104": [1.25, 3.12, 5.34], "Si109": [9.93, 3.16, 4.98], "H110": [2.81, 6.0, 4.68]}}, {"charge": "+1", "unpaired_electrons": 1, "carriers": "some trapped elsewhere in the film", "formation_energy_in_hse06_ev": -0.74, "formation_energy_in_r2scan_ev": -0.03, "correction_included_in_hse06_ev": 0.51, "bonds_of_the_added_H": "Si at 1.47 Å", "atoms_with_most_spin": [{"atom": "Si97", "spin": 0.57, "from_the_added_atom_angstrom": 4.4, "bonds": "O at 1.66, N at 1.71, N at 1.76 Å"}], "other_minima": [{"uncorrected_energy_over_this_in_hse06_ev": 0.92, "unpaired_electrons": 1, "carriers": "on or beside the defect"}], "unpaired_electrons_tried_in_either_method": [1], "starts": {"HSE06": 2, "r²SCAN": 16}, "largest_force_ev_per_angstrom": 0.024, "relaxed_positions_of_atoms_that_moved_over_0.15_angstrom": {"N2": [1.17, 4.17, 9.16], "N6": [0.15, 7.02, 8.08], "N12": [7.74, 10.02, 11.2], "N13": [1.81, 2.58, 6.81], "O20": [4.99, 6.2, 8.93], "O21": [5.04, 10.19, 10.88], "O22": [9.23, 8.94, 4.97], "O24": [6.88, 7.73, 7.73], "O25": [2.66, 9.69, 9.47], "O26": [0.76, 4.68, 5.66], "O27": [4.55, 1.78, 6.3], "O28": [4.97, 10.54, 5.45], "O29": [8.08, 6.78, 5.69], "O31": [6.12, 7.99, 10.24], "O36": [9.74, 4.39, 3.93], "O40": [9.14, 6.53, 8.25], "O41": [7.12, 5.13, 7.56], "O43": [6.03, 8.63, 1.27], "O44": [11.07, 9.09, 6.85], "O48": [4.5, 8.63, 8.05], "O51": [2.57, 6.1, 7.87], "O52": [4.09, 4.16, 7.11], "O55": [12.22, 7.2, 5.52], "O56": [3.39, 10.94, 7.38], "O59": [2.05, 8.7, 7.04], "O60": [1.66, 1.45, 9.22], "O65": [7.44, 1.1, 10.03], "O66": [10.78, 6.23, 10.51], "O67": [3.06, 8.78, 0.13], "Si72": [10.3, 7.13, 9.21], "Si73": [10.46, 9.81, 5.55], "Si74": [7.87, 6.53, 7.27], "Si77": [3.42, 2.91, 6.25], "Si82": [1.26, 5.88, 4.68], "Si85": [5.13, 5.28, 10.49], "Si90": [3.11, 9.47, 7.95], "Si91": [3.4, 10.05, 10.85], "Si94": [6.25, 9.18, 11.35], "Si97": [1.22, 5.9, 8.81], "Si98": [5.63, 7.76, 8.72], "Si99": [1.0, 2.63, 8.31], "Si101": [12.2, 7.96, 6.96], "Si102": [3.74, 5.12, 8.34], "Si104": [1.21, 3.14, 5.3], "H110": [2.71, 6.03, 4.63]}}, {"charge": "0", "unpaired_electrons": 0, "carriers": "some trapped elsewhere in the film", "lowest_of_the_charges_tried_at_fermi_levels": "above 2.58 eV and below 4.92 eV", "formation_energy_in_hse06_ev": 1.33, "formation_energy_in_r2scan_ev": 1.47, "correction_included_in_hse06_ev": 0.01, "bonds_of_the_added_H": "Si at 1.47 Å", "trapped_pairs": [{"what": "a pair of electrons", "mainly_on": [{"atom": "Si97", "share": 0.52, "from_the_added_atom_angstrom": 4.7, "bonds": "O at 1.67, N at 1.72 Å"}]}], "unpaired_electrons_tried_in_either_method": [0, 2], "starts": {"HSE06": 1, "r²SCAN": 28}, "largest_force_ev_per_angstrom": 0.024, "relaxed_positions_of_atoms_that_moved_over_0.15_angstrom": {"N6": [0.31, 7.41, 8.22], "O22": [9.27, 8.96, 4.98], "O24": [7.02, 7.79, 7.79], "O25": [2.74, 9.61, 9.45], "O29": [8.13, 6.79, 5.69], "O31": [6.37, 8.18, 10.25], "O36": [9.72, 4.4, 3.93], "O44": [11.22, 9.24, 6.77], "O48": [4.71, 8.79, 8.04], "O51": [2.57, 6.16, 7.95], "O55": [12.24, 7.16, 5.61], "O57": [9.66, 8.61, 9.71], "O59": [2.23, 8.73, 6.96], "O66": [10.78, 6.3, 10.51], "O67": [3.08, 8.75, 0.15], "Si72": [10.37, 7.24, 9.2], "Si73": [10.49, 9.88, 5.5], "Si82": [1.25, 5.84, 4.73], "Si90": [3.26, 9.49, 7.93], "Si91": [3.42, 10.0, 10.86], "Si97": [1.62, 6.8, 9.16], "Si98": [5.77, 7.84, 8.79], "Si101": [12.31, 8.08, 6.95], "H110": [2.71, 5.98, 4.66]}}, {"charge": "−1", "unpaired_electrons": 1, "carriers": "some trapped elsewhere in the film", "lowest_of_the_charges_tried_at_fermi_levels": "above 4.92 eV", "formation_energy_in_hse06_ev": 6.25, "formation_energy_in_r2scan_ev": 5.62, "correction_included_in_hse06_ev": 0.36, "bonds_of_the_added_H": "Si at 1.47 Å", "shortest_new_or_shortened_unbridged_contacts_between_the_films_cations": ["Si90–Si97 at 2.52 Å"], "atoms_with_most_spin": [{"atom": "Si97", "spin": 0.49, "from_the_added_atom_angstrom": 4.4, "bonds": "O at 1.70, N at 1.79, Si at 2.52 Å"}, {"atom": "Si90", "spin": 0.15, "from_the_added_atom_angstrom": 4.7, "bonds": "O at 1.65, O at 1.67, O at 1.68, O at 1.69, Si at 2.52 Å"}], "unpaired_electrons_tried_in_either_method": [1], "starts": {"HSE06": 1, "r²SCAN": 19}, "largest_force_ev_per_angstrom": 0.036, "relaxed_positions_of_atoms_that_moved_over_0.15_angstrom": {"N6": [0.4, 7.44, 8.19], "O20": [5.1, 6.42, 9.11], "O22": [9.26, 9.0, 4.9], "O25": [2.85, 9.99, 9.47], "O29": [8.17, 6.82, 5.71], "O31": [6.34, 8.18, 10.26], "O36": [9.73, 4.4, 3.92], "O39": [6.56, 4.65, 10.18], "O44": [11.11, 9.22, 6.75], "O48": [4.71, 8.77, 8.05], "O51": [2.63, 6.08, 7.79], "O55": [12.09, 7.14, 5.54], "O56": [3.36, 10.8, 7.33], "O59": [2.17, 8.77, 6.71], "O66": [10.84, 6.29, 10.49], "O67": [3.11, 8.8, 0.12], "Si70": [4.73, 0.13, 6.8], "Si73": [10.47, 9.89, 5.47], "Si82": [1.21, 5.85, 4.72], "Si90": [3.12, 9.28, 8.01], "Si97": [2.02, 7.21, 8.91], "Si98": [5.77, 7.84, 8.78], "Si101": [12.26, 8.09, 6.87], "H110": [2.66, 6.04, 4.68]}}], "notes_on_the_results": {"warnings": ["HSE06 often shares a hole between two O in silica, as at five of our six sites of Al there, where spin resonance finds it on one.", "In Si₃N₄, in both HSE06 and r²SCAN, a longer search lowered a few sites of defects in place of N by 2 eV or more, as the network rebonded about them, so these formation energies are the least settled."]}}